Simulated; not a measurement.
{"formula": "Sr2CaSnS4", "space_group": "P2/m", "property": "refractive index and optical absorption", "method": {"name": "r²SCAN+rVV10 by independent particles, moved to HSE06's gap, without excitons, local fields, phonons or spin–orbit coupling", "program": "dft", "known_error": "In our tests on 54 crystals with direct gaps over 1.2 eV, it missed the refractive index measured below the gap by 3% on average, while Abbe numbers were about a quarter too high, and absorption near the edge was often only half the measured."}, "notes": ["The onsets share the error of HSE06's gap. In our tests on 150 semiconductors to which it gave 1 to 4 eV, HSE06 missed the measured gap by 0.3 eV on average, and was up to about 1 eV too narrow in ionic ones.", "Coordinates of k are in the reciprocal axes of the conventional cell.", "The remaining notes are on the crystal's structure and ground state.", "The gap in r²SCAN+rVV10 is typically 20 to 30% too narrow, by our tests."], "structure": {"cell": {"a": 7.19, "b": 4.164, "c": 7.246, "beta": 109.43}, "sites": [["Sr", "1a", 0, 0, 0], ["Sr", "1f", 0, 0.5, 0.5], ["Ca", "1e", 0.5, 0.5, 0], ["Sn", "1g", 0.5, 0, 0.5], ["S", "2m", 0.2605, 0, 0.7578], ["S", "2n", 0.2574, 0.5, 0.2473]], "relaxed_in": "r²SCAN+rVV10", "starting_structure": "a calculated one from the Alexandria database"}, "values": {"refractive_index_at_long_wavelengths": 2.44, "electronic_permittivity": 5.94, "refractive_index_at_589_nm": 2.62, "refractive_index_at_589_nm_by_polarisation": {"along a": 2.59, "perpendicular to the ab plane": 2.63, "along b": 2.63}, "birefringence_at_long_wavelengths": 0.03, "birefringence_at_589_nm": 0.037, "abbe_number": null, "onset_of_direct_absorption_at_1_per_μm_eV": 2.76, "onset_above_band_gap_eV": 0.31, "onset_of_direct_absorption_at_10_per_μm_eV": 3.37, "direct_absorption_at_589_nm_per_μm": 0, "efficiency_of_an_ideal_solar_cell_0.5_μm_thick_by_direct_absorption_percent": 6.9}, "ground_state": {"method": "r²SCAN+rVV10", "program": "dft", "energy_above_hull_meV_per_atom": 57, "magnetic_order": "none"}, "notes_on_the_results": {"notes": ["Every transition is moved up by 0.38 eV, which makes the least direct gap 2.65 eV, as in HSE06. The band gap in HSE06 is 2.45 eV, and without phonons nothing is absorbed between the two.", "The transition across r²SCAN+rVV10's least direct gap, at the zone-boundary point k = (0.5, 0, 0), is weak: its Kane energy 2|p|²/m is 0.78 eV, as a mean over polarisations. The first transition at that point whose mean Kane energy is 1 eV or more lies 1.11 eV higher.", "Some polarisation reaches 1 per μm at 2.68 eV, and at 3.19 eV all of them do, a spread of 0.50 eV. The first polarisation lies at 49° from a and the last at 29° from c, 90° apart.", "Up to 10 eV, the mean ε₂, smoothed by 0.1 eV, has a peak of 11 at 5.0 eV.", "The mean index rises by 0.1709 from 656 to 486 nm, for an Abbe number of 9.5, which doesn't count, since the crystal absorbs at or near those wavelengths.", "Sunlight (AM1.5G) offers 6.8 mA/cm² above the band gap of 2.45 eV, of which a film 500 nm thick on a mirror, with no reflection at its front, absorbs 3.5 by direct transitions. With only the radiative loss of a perfect absorber with that gap, a film's efficiency would be 6.9%."]}, "run_times": {"this_property": ["HSE06 single point with band energies (8 atoms, 48 k-points, bands at 6 k-points): 14 s on 16 vCPUs (AMD EPYC).", "r²SCAN+rVV10 single point with independent-particle optics (8 atoms, 80 k-points, 87 bands, k·p interpolation between the k-points): 26 s on 4 vCPUs (AMD EPYC).", "r²SCAN+rVV10 single point with independent-particle optics (8 atoms, 80 k-points, 1 k-point for the optics, 30 empty bands): 21 s on 4 vCPUs (AMD EPYC).", "Together these used 6.9 vCPU-minutes."]}}